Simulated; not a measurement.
{"material": "amorphous SiO₂/largely crystalline HfO₂ with an oxide layer of 75% Sn and 25% Nb", "family": "dipole layers between amorphous silica and largely crystalline hafnia", "design": {"dopant": "Sn", "codopant": "Nb", "share": 25}, "added_cations_1e14_per_cm2": {"Nb": 1.81, "Sn": 5.44}, "method": "Learned potentials made this structure. NEP89 quenched the two films, and PET-MAD relaxed them, and then, with every mass set to 25 u, melted the middle of the stack at 5000 K, held it at 3200 K for 4.5 ps, cooled it to 1400 K in 9 ps and then to 100 K, and relaxed it. r²SCAN at 500 eV (PAW, Γ point, dipole correction) then relaxed it for up to 12 steps, towards 0.12 eV/Å. Atoms tagged 0 stayed where the potentials put them, and those tagged 2 moved as one body. The undoped stacks' and crystalline oxides' values were calculated beforehand in the DFT code, with the same PAW files. A threshold shift is the vacuum step of a blank, which is the same stack with a layer of HfO₂, less this stack's.", "check_against_measurements": "This method missed its check: for six elements, differences between mean shifts were 0.32 V off, where 0.25 was allowed and predicting no change gives 0.44. That supports a large change's direction, and not its size. The other quantities are unchecked. No measured shift was compared for Nb. No measured shift was compared for Sn.", "limits": "There is no silicon channel, gate metal or fixed charge, and the layer was put at the interface by hand. The potentials have no explicit long-range electrostatics. PET-MAD's energies favour large dipoles more than r²SCAN's do, so it probably exaggerates differences between layers. The slab's free faces can set its gap. The melt's height is fixed by an assumed volume for each oxide, which the added thickness mostly repeats.", "note": "This is one small glass. Its step scatters from glass to glass by 0.6 to 1.2 V, depending on the layer, so only the mean of many is a prediction. A state's shares are as the DFT code divides it among the atoms, and another division would give other shares.", "zero_of_the_shifts": "The blank only adds HfO₂ to HfO₂, which should shift nothing, yet its vacuum step lies 0.26 ± 0.05 V from that of the stack with no layer, for an unknown cause. So the zero of these shifts is unsure by about that much, and those from the blank were mostly more negative than the measured ones. This layer's mean shift is negative from the blank and positive from the stack with no layer, so the calculation doesn't show which way it moves a threshold.", "threshold_shift_of_all_cells_V": {"mean": -0.129, "standard_error": 0.076, "cells": 112, "mean_from_the_stack_with_no_layer": 0.129}, "r2SCAN": {"vacuum_step_hafnia_less_silica_eV": -1.651, "slab_gap_eV": 2.982, "highest_filled_state_shares": {"O": 0.96, "Si": 0.01, "Hf": 0.0, "Nb": 0.01, "Sn": 0.02}, "lowest_empty_state_shares": {"O": 0.44, "Si": 0.01, "Hf": 0.06, "Nb": 0.31, "Sn": 0.17}, "threshold_shift_V": -0.19, "largest_force_left_eV_per_angstrom": 0.074, "dopants": {"Nb": {"effective_coordination_number": 4.5, "oxygen_bond_angstrom": 1.923, "share_of_its_oxygens_on_Si": 0.09, "share_of_its_oxygens_on_Hf": 0.73}, "Sn": {"effective_coordination_number": 5.0, "oxygen_bond_angstrom": 2.035, "share_of_its_oxygens_on_Si": 0.39, "share_of_its_oxygens_on_Hf": 0.64}}, "Si_O_Si_bridges": 41, "oxygens_on_one_Si": 14, "O_O_bonds": 0}, "structure_from_the_learned_potentials": {"cell_angstrom": [10.5, 10.5, 30.0], "elements": "O Si O Si O O Si Si O Si O Si O O O O Si O O O O Si Si O O O Si O O O O O Si O O O O Si O O O O Si O O Si Si Si O O O Si O O Si O O O O O O Si Si O O O O O Si Si Si Si O Hf O O Hf O O O Hf Hf O O O Hf O Hf O Hf O O Hf O O O O Hf O O O O O Hf Hf O O Hf Hf O O Hf Hf O Hf O O Hf O O O O O O O O Hf O Hf O Hf O O O O O O Hf O O O Hf Hf Hf O O Nb O Sn O O Sn O O O Sn O O Sn Sn O Nb O Sn O O O O O", "tags": "0011100001111100010101111001100101010111011010111111001101100000000000111122222221121211112122221211111121212222222221211112222111221212111121111111111111111111111111111", "positions_angstrom": [[10.264, 2.8, 5.699], [2.263, 7.018, 7.244], [7.536, 6.622, 16.758], [8.708, 1.335, 10.98], [4.367, 7.266, 10.796], [3.798, 2.827, 8.488], [10.419, 5.594, 7.739], [8.931, 3.667, 6.208], [3.517, 6.931, 6.24], [5.206, 7.097, 12.174], [5.668, 2.178, 9.912], [4.471, 3.335, 9.875], [8.022, 4.947, 12.496], [5.137, 10.433, 11.288], [2.628, 7.058, 8.824], [5.298, 7.05, 8.064], [6.586, 6.3, 8.656], [10.198, 0.678, 10.887], [7.691, 7.498, 8.722], [9.072, 6.644, 10.85], [1.378, 5.684, 7.06], [1.63, 9.115, 12.937], [4.598, 9.938, 12.783], [8.931, 2.684, 10.128], [0.555, 9.822, 13.92], [4.754, 1.205, 6.547], [3.985, 2.627, 6.884], [7.554, 0.408, 10.311], [9.88, 4.364, 16.767], [5.816, 10.239, 8.518], [1.142, 0.468, 6.329], [4.866, 8.362, 13.104], [9.658, 3.0, 8.769], [1.485, 5.283, 15.256], [2.437, 2.69, 6.336], [4.042, 3.314, 11.464], [10.167, 6.987, 8.515], [7.68, 6.042, 11.377], [4.24, 4.951, 9.577], [2.991, 10.051, 12.963], [7.506, 3.908, 5.422], [2.266, 5.708, 11.206], [5.978, 0.555, 9.98], [3.308, 9.922, 7.639], [1.848, 7.57, 13.438], [5.055, 7.336, 6.477], [0.315, 9.84, 10.2], [9.086, 7.56, 9.518], [6.769, 5.541, 10.115], [8.205, 1.867, 12.388], [9.452, 9.036, 9.91], [4.54, 3.987, 12.873], [1.452, 8.335, 6.735], [1.031, 9.946, 8.736], [3.317, 6.232, 10.085], [1.206, 9.118, 11.345], [5.306, 8.948, 6.253], [4.909, 5.592, 12.747], [5.501, 7.592, 18.251], [5.923, 6.235, 5.611], [10.247, 4.506, 8.921], [1.723, 9.815, 7.314], [6.281, 4.722, 6.183], [6.855, 5.044, 7.672], [4.933, 3.802, 6.255], [8.547, 2.899, 7.591], [9.44, 5.187, 6.518], [0.447, 2.175, 8.184], [0.943, 2.064, 6.614], [4.836, 10.209, 7.212], [2.46, 0.506, 16.929], [9.198, 4.813, 13.601], [2.656, 0.968, 18.449], [0.468, 8.654, 18.338], [0.606, 6.409, 24.515], [0.601, 8.85, 24.577], [9.356, 2.462, 24.154], [2.352, 6.458, 22.556], [4.102, 6.407, 24.513], [2.353, 1.21, 22.572], [2.352, 7.704, 24.145], [3.83, 4.204, 19.203], [6.732, 1.883, 15.859], [9.352, 9.183, 22.763], [5.689, 0.611, 18.378], [5.855, 2.462, 24.154], [4.236, 7.977, 20.821], [5.895, 1.004, 20.308], [6.806, 7.238, 12.012], [2.505, 7.078, 20.511], [5.85, 6.462, 22.556], [0.657, 10.382, 20.938], [0.605, 5.045, 23.038], [2.353, 3.928, 22.757], [7.604, 8.85, 24.578], [0.604, 3.607, 24.573], [7.474, 10.311, 20.959], [9.353, 7.706, 24.147], [4.389, 4.134, 17.075], [3.186, 4.122, 13.851], [8.189, 0.058, 14.463], [5.383, 2.945, 19.906], [5.742, 5.271, 19.033], [9.412, 6.374, 20.32], [4.103, 10.297, 23.054], [9.488, 1.522, 16.536], [9.356, 6.458, 22.56], [2.248, 1.057, 20.372], [7.604, 10.298, 23.057], [5.855, 3.933, 22.759], [7.605, 1.165, 24.531], [2.354, 2.46, 24.155], [0.603, 10.297, 23.055], [9.357, 3.928, 22.755], [7.607, 5.044, 23.036], [0.607, 1.163, 24.531], [4.101, 8.849, 24.575], [9.276, 0.57, 20.312], [4.105, 1.163, 24.53], [3.708, 9.903, 16.584], [4.07, 5.358, 20.931], [7.506, 5.322, 20.948], [0.176, 1.91, 19.627], [5.854, 9.187, 22.767], [7.607, 3.607, 24.569], [5.854, 1.214, 22.572], [5.853, 7.705, 24.145], [9.272, 4.522, 19.386], [5.709, 0.266, 16.504], [1.928, 4.009, 17.884], [4.103, 5.044, 23.038], [2.352, 9.183, 22.764], [7.666, 7.546, 19.717], [9.354, 1.209, 22.574], [9.233, 9.67, 18.835], [7.602, 6.41, 24.509], [2.435, 8.701, 18.977], [5.737, 5.79, 17.071], [1.434, 7.454, 16.931], [7.863, 2.03, 19.889], [4.103, 3.606, 24.571], [7.273, 3.868, 19.502], [2.723, 3.818, 16.012], [5.732, 6.813, 20.421], [4.073, 0.31, 20.887], [9.701, 6.923, 18.239], [8.585, 3.105, 16.347], [1.021, 10.221, 16.83], [10.436, 6.296, 16.209], [2.485, 3.071, 20.228], [7.031, 9.39, 16.799], [3.457, 7.836, 17.45], [4.317, 6.706, 16.068], [9.542, 8.504, 16.487], [3.113, 6.167, 18.8], [0.65, 3.774, 19.399], [8.576, 3.535, 14.511], [0.751, 5.259, 20.802], [1.77, 5.605, 13.149], [6.973, 1.575, 13.844], [0.48, 7.724, 20.26], [7.901, 8.104, 17.813], [0.127, 4.522, 12.921], [9.85, 10.239, 15.422], [5.382, 0.28, 13.981], [9.32, 6.116, 14.576], [2.606, 1.818, 15.969], [7.239, 3.944, 17.475], [5.696, 3.137, 13.565]]}, "structure_after_r2SCAN": {"cell_angstrom": [10.5, 10.5, 30.0], "elements": "O Si O Si O O Si Si O Si O Si O O O O Si O O O O Si Si O O O Si O O O O O Si O O O O Si O O O O Si O O Si Si Si O O O Si O O Si O O O O O O Si Si O O O O O Si Si Si Si O Hf O O Hf O O O Hf Hf O O O Hf O Hf O Hf O O Hf O O O O Hf O O O O O Hf Hf O O Hf Hf O O Hf Hf O Hf O O Hf O O O O O O O O Hf O Hf O Hf O O O O O O Hf O O O Hf Hf Hf O O Nb O Sn O O Sn O O O Sn O O Sn Sn O Nb O Sn O O O O O", "tags": "0011100001111100010101111001100101010111011010111111001101100000000000111122222221121211112122221211111121212222222221211112222111221212111121111111111111111111111111111", "positions_angstrom": [[10.264, 2.8, 5.699], [2.263, 7.018, 7.244], [7.408, 6.633, 16.451], [8.712, 1.342, 10.96], [4.377, 7.288, 10.763], [3.798, 2.827, 8.488], [10.419, 5.594, 7.739], [8.931, 3.667, 6.208], [3.517, 6.931, 6.24], [5.202, 7.126, 12.145], [5.713, 2.205, 9.875], [4.507, 3.355, 9.829], [7.962, 4.927, 12.393], [5.103, 10.463, 11.231], [2.628, 7.058, 8.824], [5.298, 7.05, 8.064], [6.586, 6.3, 8.656], [10.196, 0.677, 10.881], [7.691, 7.498, 8.722], [9.064, 6.697, 10.851], [1.378, 5.684, 7.06], [1.571, 9.096, 12.823], [4.523, 9.949, 12.691], [8.916, 2.684, 10.11], [0.481, 9.841, 13.748], [4.754, 1.205, 6.547], [3.985, 2.627, 6.884], [7.539, 0.41, 10.342], [9.834, 4.325, 16.634], [5.816, 10.239, 8.518], [1.142, 0.468, 6.329], [4.839, 8.396, 13.06], [9.658, 3.0, 8.769], [1.391, 5.254, 15.066], [2.437, 2.69, 6.336], [4.032, 3.321, 11.389], [10.167, 6.987, 8.515], [7.663, 6.091, 11.346], [4.292, 4.971, 9.528], [2.922, 10.038, 12.836], [7.506, 3.908, 5.422], [2.291, 5.688, 11.132], [5.981, 0.577, 9.951], [3.308, 9.922, 7.639], [1.789, 7.564, 13.344], [5.055, 7.336, 6.477], [0.278, 9.846, 10.158], [9.086, 7.583, 9.498], [6.747, 5.564, 10.112], [8.237, 1.937, 12.355], [9.405, 9.081, 9.84], [4.521, 4.016, 12.777], [1.452, 8.335, 6.735], [1.031, 9.946, 8.736], [3.354, 6.236, 10.041], [1.161, 9.05, 11.244], [5.306, 8.948, 6.253], [4.911, 5.614, 12.698], [5.38, 7.617, 17.928], [5.923, 6.235, 5.611], [10.247, 4.506, 8.921], [1.723, 9.815, 7.314], [6.281, 4.722, 6.183], [6.855, 5.044, 7.672], [4.933, 3.802, 6.255], [8.547, 2.899, 7.591], [9.44, 5.187, 6.518], [0.447, 2.175, 8.184], [0.943, 2.064, 6.614], [4.836, 10.209, 7.212], [2.335, 0.489, 16.642], [9.18, 4.795, 13.434], [2.544, 1.01, 18.138], [0.33, 8.683, 18.065], [0.444, 6.448, 24.181], [0.439, 8.89, 24.243], [9.193, 2.502, 23.82], [2.189, 6.497, 22.223], [3.939, 6.447, 24.18], [2.19, 1.25, 22.239], [2.19, 7.743, 23.812], [3.69, 4.22, 18.905], [6.704, 1.868, 15.683], [9.19, 9.222, 22.43], [5.479, 0.64, 18.078], [5.692, 2.502, 23.82], [4.095, 8.0, 20.504], [5.727, 1.036, 19.987], [6.802, 7.28, 12.009], [2.366, 7.107, 20.193], [5.687, 6.501, 22.222], [0.498, 10.407, 20.593], [0.443, 5.085, 22.704], [2.19, 3.968, 22.423], [7.441, 8.89, 24.245], [0.441, 3.647, 24.239], [7.312, 10.353, 20.632], [9.19, 7.746, 23.813], [4.286, 4.123, 16.787], [3.14, 4.139, 13.697], [8.056, -0.03, 14.202], [5.234, 2.978, 19.613], [5.595, 5.3, 18.711], [9.262, 6.395, 20.012], [3.941, 10.337, 22.721], [9.394, 1.47, 16.291], [9.193, 6.498, 22.226], [2.092, 1.086, 20.05], [7.442, 10.338, 22.723], [5.692, 3.973, 22.426], [7.442, 1.205, 24.198], [2.191, 2.5, 23.821], [0.441, 10.337, 22.721], [9.194, 3.968, 22.421], [7.444, 5.084, 22.702], [0.444, 1.203, 24.197], [3.939, 8.888, 24.241], [9.114, 0.601, 19.976], [3.942, 1.202, 24.196], [3.565, 9.878, 16.298], [3.909, 5.393, 20.604], [7.326, 5.371, 20.628], [0.026, 1.942, 19.306], [5.692, 9.226, 22.433], [7.444, 3.647, 24.235], [5.691, 1.254, 22.239], [5.69, 7.744, 23.812], [9.118, 4.524, 19.153], [5.563, 0.273, 16.212], [1.834, 4.012, 17.61], [3.94, 5.084, 22.704], [2.19, 9.223, 22.43], [7.539, 7.578, 19.41], [9.192, 1.249, 22.24], [9.082, 9.68, 18.534], [7.439, 6.45, 24.176], [2.3, 8.729, 18.672], [5.612, 5.802, 16.752], [1.306, 7.484, 16.654], [7.705, 2.042, 19.502], [3.94, 3.645, 24.237], [7.111, 3.895, 19.202], [2.628, 3.764, 15.762], [5.595, 6.848, 20.09], [3.914, 0.337, 20.57], [9.58, 6.905, 17.954], [8.518, 3.079, 16.165], [0.891, 10.223, 16.588], [10.355, 6.251, 16.028], [2.332, 3.093, 19.93], [6.895, 9.428, 16.534], [3.326, 7.851, 17.144], [4.186, 6.723, 15.767], [9.404, 8.511, 16.231], [2.99, 6.204, 18.475], [0.501, 3.801, 19.074], [8.588, 3.543, 14.369], [0.62, 5.284, 20.471], [1.709, 5.613, 13.016], [6.907, 1.563, 13.688], [0.335, 7.741, 19.968], [7.759, 8.119, 17.504], [0.093, 4.508, 12.725], [9.712, 10.224, 15.184], [5.254, 0.336, 13.889], [9.293, 6.12, 14.377], [2.493, 1.775, 15.653], [7.135, 3.98, 17.193], [5.672, 3.162, 13.47]]}, "run_times": ["melt and quench of 2 cells with the learned potential PET-MAD, 64 runs (169 atoms): 3,264 to 5,570 s each on 4 vCPUs (AMD EPYC, Intel Xeon).", "r²SCAN relaxation, 126 runs (169 atoms): 157 to 1,310 s each on 16 vCPUs (AMD EPYC, Intel Xeon).", "HSE06 single point, 3 runs (169 atoms): 434 to 859 s each on 16 vCPUs (AMD EPYC, Intel Xeon)."]}